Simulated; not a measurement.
{"formula": "Ca2CuO2Cl2", "space_group": "I4/mmm", "property": "electronic permittivity and Born charges", "method": {"name": "HSE06 perturbation theory, with the ions held, on the structure from r²SCAN, in its magnetic order and averaged over that order's domains", "program": "dft", "known_error": "In our tests of HSE06 on 15 magnetic insulators, beside four in which it gave no value or didn't finish, the electronic permittivity was typically 6% from the measured one, and no crystal's mean error was much over 10%, except in two compounds of Eu, whose values were 20 and 51% too high."}, "notes": ["The indices and the reflectance, at normal incidence, hold well below the gap and above the vibrations, and the polarisability is by Clausius and Mossotti's relation. A single permittivity is a mean over directions, and the single index and the reflectance follow from the mean electronic permittivity. The principal indices are listed lowest first, and the birefringence is their spread.", "Tensors have x along a and y in the plane of a and b, and a Born tensor is that of the atom at its site's listed position, with a row for each direction of the field.", "The structure's stability wasn't tested in HSE06.", "The remaining notes are on the crystal's structure and ground state.", "r²SCAN can choose the wrong magnetic order, or give one to a crystal that really has none."], "caution": "Some of these results are doubtful; see the notes after them.", "values": {"electronic_permittivity": 3.74, "refractive_index": 1.93, "principal_refractive_indices": [1.854, 1.971, 1.971], "birefringence": 0.117, "reflectance_below_the_gap": 0.101, "electronic_polarisability_Å3_per_formula_unit": 12.9, "electronic_permittivity_tensor": [[3.89, 0, 0], [0, 3.89, 0], [0, 0, 3.44]], "born_charges_e": [{"site": "Ca", "mean": 2.47, "tensor": [[2.5, 0, 0], [0, 2.5, 0], [0, 0, 2.42]]}, {"site": "Cu", "mean": 1.93, "tensor": [[2.28, 0, 0], [0, 2.28, 0], [0, 0, 1.22]]}, {"site": "O", "mean": -2.14, "tensor": [[-1.95, 0, 0], [0, -2.85, 0], [0, 0, -1.63]]}, {"site": "Cl", "mean": -1.29, "tensor": [[-1.24, 0, 0], [0, -1.24, 0], [0, 0, -1.4]]}]}, "structure": {"cell": {"a": 3.843, "c": 15.279}, "sites": [["Ca", "4e", 0, 0, 0.3978], ["Cu", "2a", 0, 0, 0], ["O", "4c", 0, 0.5, 0], ["Cl", "4e", 0, 0, 0.1804]], "relaxed_in": "r²SCAN", "starting_structure": "a measured one from the Crystallography Open Database"}, "ground_state": {"method": "r²SCAN", "program": "dft", "energy_above_hull_meV_per_atom": 0, "magnetic_order": "antiferromagnetic"}, "notes_on_the_results": {"notes": ["Where the gap without exact exchange is narrow or closed, as it is here, HSE06's electronic permittivity can be far off.", "The remaining notes are on the crystal's structure and ground state.", "Without a U, the gap in r²SCAN of a compound with moments on an open d shell can be several times too narrow."]}, "run_times": {"this_property": ["HSE06 single point (14 atoms, 36 k-points, spin-polarised): 23 s on 16 vCPUs (AMD EPYC).", "HSE06 DFPT permittivity and Born charges with their ground state (14 atoms, 36 k-points, further k-points of its own for the field's response, spin-polarised): 2.8 min on 32 vCPUs (AMD EPYC).", "Together these used 96 vCPU-minutes."]}}